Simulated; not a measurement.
{"formula": "CaGeP2", "space_group": "C2/c", "property": "Bader charges", "method": {"name": "r²SCAN, with Bader's analysis of the density", "program": "our DFT code", "known_error": "In our tests on over 100 crystals, our DFT code's and VASP's mean charges of an element differed by 0.01 e in the median, and by about 0.3 e at most, in perchlorates, where our DFT code's match a calculation with all the electrons."}, "notes": ["Sites are numbered by element in the order of the structure's list, and are given only where an element's atoms differ by 0.05 e or more.", "A Bader charge is not an oxidation state: in a salt it's usually smaller, and in an alloy it also counts how the atoms share the space.", "Our own script averages the atoms' charges, and gives any maximum of the density on a bond between two like atoms of a non-metal or metalloid to those atoms.", "The remaining notes are on the crystal's structure and ground state.", "The gap in r²SCAN is typically 20 to 30% too narrow, by our tests."], "structure": {"cell": {"a": 10.515, "b": 10.273, "c": 13.557, "beta": 100.88}, "sites": [["Ca", "8f", 0.0074, 0.1672, 0.3886], ["Ca", "8f", 0.2036, 0.4598, 0.1255], ["Ge", "8f", 0.1019, 0.1858, 0.6522], ["Ge", "8f", 0.1411, 0.4385, 0.8458], ["P", "4e", 0, 0.4101, 0.25], ["P", "4e", 0, 0.9465, 0.25], ["P", "8f", 0.0143, 0.3445, 0.9501], ["P", "8f", 0.1818, 0.0351, 0.5504], ["P", "8f", 0.241, 0.197, 0.2424]], "relaxed_in": "r²SCAN", "starting_structure": "a calculated one from the Alexandria database"}, "values": {"mean_charges_e": {"Ca": 1.48, "Ge": 0.72, "P": -1.1}, "charges_of_unlike_sites_e": {"P1": -1.1, "P2": -1.14, "P3": -1.06, "P4": -1.13, "P5": -1.09}, "mean_basin_volumes_Å3": {"Ca": 14.5, "Ge": 16.2, "P": 29.6}}, "ground_state": {"method": "r²SCAN", "program": "our DFT code", "energy_above_hull_meV_per_atom": 75, "magnetic_order": "none"}, "run_times": {"this_property": ["Our DFT code, r²SCAN single point with Bader charges (32 atoms, 50 k-points): 24 s on 16 vCPUs (AMD EPYC)."]}}